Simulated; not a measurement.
{"formula": "MgCoAl4", "space_group": "Pmma", "property": "optical response and colour of a metal", "method": {"name": "r²SCAN", "program": "dft", "known_error": "In our tests on 21 metals, its reflectance near 633 nm missed the measured one by 4 percentage points in the median, but by 19 to 28 in copper, TiN and AuAl₂, and in an earlier test by 38 in VN."}, "notes": ["The spectrum is that of independent particles, without local fields or spin–orbit coupling. The free electrons' damping isn't calculated, but taken as 0.1 eV. The transitions between bands are smeared by 0.1 eV, and their lifetimes, which would smooth peaks and dips, are left out.", "A reflectance is a flat surface's at normal incidence, and the colour is that of its mirror reflection in daylight. They and ε are means over polarisations. The film is free-standing and has that mean ε, and the sunlight is AM1.5G. The sphere is far smaller than the wavelength, and a value for a range is a mean over photon energy.", "The lowest plasmon is taken as the first energy at which ε₁ rises through zero with an ε₂ under 2, or under 5 if that zero is sharp. The strongest peak of energy loss can lie far higher. Over 8 eV ε₁ often grazes zero, so the plasmon can be many eV wide, and another zero could have counted. Its energy hasn't been tested against measurement.", "The remaining notes are on the crystal's structure and ground state.", "r²SCAN puts the magnetic metals Cr, Fe and Co too low in energy beside many of their compounds, so one that has been made can seem unstable, most of all where that element is among its competing phases."], "structure": {"cell": {"a": 7.798, "b": 3.808, "c": 6.478}, "sites": [["Mg", "2e", 0.25, 0, 0.4059], ["Co", "2e", 0.25, 0, 0.807], ["Al", "2a", 0, 0, 0], ["Al", "2f", 0.25, 0.5, 0.0545], ["Al", "4j", 0.0685, 0.5, 0.6935]], "relaxed_in": "r²SCAN", "starting_structure": "a calculated one from the Alexandria database"}, "values": {"unscreened_plasma_energy_of_free_electrons_eV": 4.0, "least_unscreened_plasma_energy_over_polarisations_eV": 3.25, "polarisation_of_plasmon_and_onset": "along b", "lowest_plasmon_eV": 16.23, "interband_onset_eV": null, "reflectance_percent": {"450 nm": 63, "550 nm": 61, "633 nm": 60, "650 nm": 60}, "permittivity_at_633_nm": {"ε1": 5.0, "ε2": 35}, "interband_ε2": {"0.5 eV": 33, "0.75 eV": 40, "1 eV": 34, "1.25 eV": 30, "1.5 eV": 28, "2 eV": 33, "3 eV": 25, "5 eV": 6.2}, "colour_CIELAB": {"L*": 82, "a*": 0, "b*": -2, "C*": 2}, "sunlight_absorbed_by_an_opaque_piece_percent": 40, "daylight_through_a_10_nm_film_percent": 12, "width_of_hyperbolic_range_eV": 0.0, "absorption_of_a_small_sphere_in_water_um2_per_um3": {"400 to 700 nm": 8.5, "700 to 1350 nm": 3.8}, "mean_interband_ε2_from_800_to_2500_nm": 34}, "ground_state": {"method": "r²SCAN", "program": "dft", "energy_above_hull_meV_per_atom": 23, "magnetic_order": "none"}, "notes_on_the_results": {"notes": ["The free electrons' plasma energy is 4.00 eV (3.2 along a, 5.2 along b and 3.3 along c). The plasmon is given for light polarised along b, where the crystal conducts best. That polarisation's ε₁ first rises through zero at 1.13 eV, but with an ε₂ of 21 that is too damped to count as a plasmon. The lowest zero that is sharp, or has little loss, is the plasmon at 16.23 eV.", "Up to 8 eV, the mean ε₂ of the transitions between bands has local peaks of 40 at 0.7 eV and 37 at 1.8 eV. For light polarised along b, the ε₂ of the transitions between bands is already over 1 at 0.3 eV, the lowest energy that is looked at, so no onset is given. A clear window, in which it stays under 1 just above the plasmon, is looked for only where the plasmon lies under 5 eV.", "At 633 nm, depending on the polarisation, it reflects 62% along a, 56% along b and 62% along c, a contrast of 6 points.", "The absorption of a small sphere of it in water has no strong, clear peak between 0.5 and 5 eV, but rises to 61 μm² per μm³ by 5 eV. The sphere's plasmon needs ε₁ near −3.5 and a small ε₂.", "From 0.36 eV to 1.12 eV, ε₁ is negative for one polarisation and positive for another, and that is the widest of several such stretches. But to count as hyperbolic it has to be larger in size than ε₂ in both, and no such range is 0.05 eV wide. Within that stretch it comes nearest at 0.68 eV, where ε is 19 + 68i along a, −27 + 29i along b and 27 + 37i along c."]}, "run_times": {"this_property": ["r²SCAN single point with independent-particle optics (12 atoms, 320 k-points, 68 empty bands): 29 min on 4 vCPUs (AMD EPYC)."]}}